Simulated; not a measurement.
{"formula": "C5H6MnN8", "space_group": "Fdd2", "property": "Bader charges", "method": {"name": "r²SCAN+rVV10, with Bader's analysis of the density", "program": "our DFT code", "known_error": "In our tests on over 100 crystals, our DFT code's and VASP's mean charges of an element differed by 0.01 e in the median, and by about 0.3 e at most, in perchlorates, where our DFT code's match a calculation with all the electrons."}, "notes": ["Sites are numbered by element in the order of the structure's list, and are given only where an element's atoms differ by 0.05 e or more.", "A Bader charge is not an oxidation state: in a salt it's usually smaller, and in an alloy it also counts how the atoms share the space.", "Our own script averages the atoms' charges, and gives any maximum of the density on a bond between two like atoms of a non-metal or metalloid to those atoms.", "The remaining notes are on the crystal's structure and ground state.", "r²SCAN makes azides too stable beside N₂. So an azide can seem stable though the real one would release energy by giving off N₂.", "Without a U, the gap in r²SCAN+rVV10 of a compound with moments on an open d shell can be several times too narrow.", "r²SCAN+rVV10 can choose the wrong magnetic order, or give one to a crystal that really has none."], "caution": "The crystal's structure or ground state is in some doubt; see the notes after the results.", "structure": {"cell": {"a": 15.709, "b": 29.677, "c": 7.323}, "sites": [["Mn", "16b", 0.0201, 0.0565, -0.0001], ["C", "16b", 0.0555, 0.4343, 0.103], ["C", "16b", 0.061, 0.4321, 0.9127], ["C", "16b", 0.0814, 0.0502, 0.4002], ["C", "16b", 0.0861, 0.0492, 0.5887], ["C", "16b", 0.1056, 0.1726, 0.5748], ["N", "16b", 0.0089, 0.0598, 0.3121], ["N", "16b", 0.0168, 0.0568, 0.6903], ["N", "16b", 0.0206, 0.2298, 0.1733], ["N", "16b", 0.0382, 0.3784, 0.4784], ["N", "16b", 0.0712, 0.357, 0.364], ["N", "16b", 0.0855, 0.4904, 0.4999], ["N", "16b", 0.0911, 0.2348, 0.2106], ["N", "16b", 0.1037, 0.3351, 0.2501], ["H", "16b", 0.0685, 0.1499, 0.6609], ["H", "16b", 0.0688, 0.2037, 0.5615], ["H", "16b", 0.1121, 0.4287, 0.185], ["H", "16b", 0.1044, 0.2922, 0.9082], ["H", "16b", 0.1138, 0.1577, 0.44], ["H", "16b", 0.1129, 0.2928, 0.5689]], "relaxed_in": "r²SCAN+rVV10", "starting_structure": "a measured one from the Crystallography Open Database"}, "values": {"mean_charges_e": {"Mn": 1.54, "C": 0.44, "N": -0.53, "H": 0.09}, "charges_of_unlike_sites_e": {"C1": 0.56, "C2": 0.57, "C3": 0.54, "C4": 0.54, "C5": -0.03, "N1": -1.32, "N2": -1.34, "N3": -0.08, "N4": -0.3, "N5": -0.22, "N6": -0.49, "N7": -0.22, "N8": -0.29, "H1": 0.04, "H2": 0.08, "H3": 0.1, "H4": 0.12, "H5": 0.07, "H6": 0.14}, "mean_basin_volumes_Å3": {"Mn": 10.0, "C": 9.5, "N": 14.3, "H": 6.0}}, "ground_state": {"method": "r²SCAN+rVV10", "program": "our DFT code", "energy_above_hull_meV_per_atom": 303, "magnetic_order": "antiferromagnetic"}, "notes_on_the_results": {"notes": ["The basins leave out 3% of the cell, where the density is under 0.001 electrons per bohr³.", "The remaining notes are on the crystal's structure and ground state.", "Its volume ends 5% smaller than in the measured structure from which it began."]}, "run_times": {"this_property": ["Our DFT code, r²SCAN+rVV10 single point with Bader charges (80 atoms, 48 k-points, spin-polarised): 2.8 min on 16 vCPUs (AMD EPYC)."]}}